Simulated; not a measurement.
{"formula": "CsNaGeF6", "space_group": "Pbcm", "property": "electronic permittivity and Born charges", "method": {"name": "HSE06 perturbation theory, with the ions held, on the structure from r²SCAN", "program": "dft", "known_error": "In our tests of HSE06 on 19 crystals without moments, the electronic permittivity was typically 2% from the measured one, and at worst 35% too low."}, "notes": ["The indices and the reflectance, at normal incidence, hold well below the gap and above the vibrations, and the polarisability is by Clausius and Mossotti's relation. A single permittivity is a mean over directions, and the single index and the reflectance follow from the mean electronic permittivity. The principal indices are listed lowest first, and the birefringence is their spread.", "Tensors have x along a and y in the plane of a and b, and a Born tensor is that of the atom at its site's listed position, with a row for each direction of the field. An element's sites are numbered in the structure's order.", "The structure's stability wasn't tested in HSE06.", "The remaining notes are on the crystal's structure and ground state.", "The gap of a halide in r²SCAN is typically 25 to 35% too narrow, by our tests."], "values": {"electronic_permittivity": 1.97, "refractive_index": 1.4, "principal_refractive_indices": [1.4, 1.402, 1.405], "birefringence": 0.005, "reflectance_below_the_gap": 0.028, "electronic_polarisability_Å3_per_formula_unit": 8.39, "electronic_permittivity_tensor": [[1.96, 0, 0], [0, 1.96, 0], [0, 0, 1.97]], "born_charges_e": [{"site": "Cs", "mean": 1.31, "tensor": [[1.31, 0, 0], [0, 1.3, -0.01], [0, -0.02, 1.32]]}, {"site": "Na", "mean": 1.13, "tensor": [[1.14, -0.03, 0], [-0.05, 1.1, 0], [0, 0, 1.15]]}, {"site": "Ge", "mean": 3.5, "tensor": [[3.59, 0.06, 0], [0.05, 3.52, 0], [0, 0, 3.4]]}, {"site": "F1", "mean": -0.98, "tensor": [[-1.3, -0.13, 0], [-0.11, -0.88, 0], [0, 0, -0.76]]}, {"site": "F2", "mean": -1.0, "tensor": [[-0.91, -0.23, 0], [-0.17, -1.29, 0], [0, 0, -0.79]]}, {"site": "F3", "mean": -1.02, "tensor": [[-0.83, -0.05, 0], [-0.09, -1.41, 0], [0, 0, -0.81]]}, {"site": "F4", "mean": -1.02, "tensor": [[-1.47, -0.23, 0], [-0.27, -0.83, 0], [0, 0, -0.76]]}, {"site": "F5", "mean": -0.96, "tensor": [[-0.76, 0.03, -0.01], [0.03, -0.76, -0.01], [-0.01, -0.01, -1.37]]}]}, "structure": {"cell": {"a": 6.487, "b": 10.817, "c": 8.219}, "sites": [["Cs", "4c", 0.1683, 0.25, 0], ["Na", "4d", 0.2973, 0.5696, 0.25], ["Ge", "4d", 0.2705, 0.9221, 0.25], ["F", "4d", -0.0036, 0.4704, 0.25], ["F", "4d", 0.1862, 0.7631, 0.25], ["F", "4d", 0.3538, 0.0824, 0.25], ["F", "4d", 0.4611, 0.3765, 0.25], ["F", "8e", 0.2681, 0.5768, 0.5313]], "relaxed_in": "r²SCAN", "starting_structure": "a calculated one from the Materials Cloud three-dimensional crystals database, as copied in the data set Massive Atomic Diversity"}, "ground_state": {"method": "r²SCAN", "program": "dft", "energy_above_hull_meV_per_atom": 1, "magnetic_order": "none"}, "run_times": {"this_property": ["HSE06 single point (36 atoms, 8 k-points): 24 s on 16 vCPUs (AMD EPYC).", "HSE06 DFPT permittivity and Born charges with their ground state (36 atoms, 8 k-points, further k-points of its own for the field's response): 1.9 min on 32 vCPUs (Intel Xeon).", "Together these used 66 vCPU-minutes."]}}